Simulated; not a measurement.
{"formula": "C6H8CdN10S2", "space_group": "P2_1/c", "property": "band gap", "method": {"name": "HSE06, without phonons or spin–orbit coupling, but for the values that name the coupling", "program": "dft"}, "notes": ["Coordinates of k are in the reciprocal axes of the conventional cell."], "values": {"band_gap_eV": 5.36, "gap_type": "indirect, but nearly direct", "valence_top_at": "zone-boundary point k = (0.5, 0, 0)", "conduction_bottom_at": "Γ", "least_direct_gap_eV": 5.37, "least_direct_gap_at": "Γ", "band_gap_with_spin_orbit_eV": 5.35}, "structure": {"cell": {"a": 9.78, "b": 5.633, "c": 13.561, "beta": 124.57}, "sites": [["Cd", "2a", 0, 0, 0], ["C", "4e", 0.0687, 0.0034, 0.6451], ["C", "4e", 0.3529, 0.2142, 0.5815], ["C", "4e", 0.481, 0.0093, 0.8789], ["N", "4e", 0.1056, 0.6748, 0.1207], ["N", "4e", 0.2722, 0.0876, 0.0661], ["N", "4e", 0.3723, 0.5996, 0.8637], ["N", "4e", 0.377, 0.6007, 0.5905], ["N", "4e", 0.4914, 0.7322, 0.3843], ["H", "4e", 0.3318, 0.6469, 0.9157], ["H", "4e", 0.3085, 0.0339, 0.5719], ["H", "4e", 0.371, 0.1087, 0.8535], ["H", "4e", 0.2738, -0.1189, 0.2766], ["S", "4e", 0.0245, 0.2512, 0.1843]], "relaxed_in": "r²SCAN+rVV10", "starting_structure": "a measured one from the Crystallography Open Database"}, "ground_state": {"method": "r²SCAN+rVV10", "program": "dft", "energy_above_hull_meV_per_atom": 287, "band_gap_eV": 4.45, "magnetic_order": "none"}, "notes_on_the_results": {"notes": ["The gap with spin–orbit coupling is HSE06's, less the 0.01 eV that the coupling takes from the gap in r²SCAN on this structure.", "The remaining notes are on the crystal's structure and ground state.", "Its volume ends 7% smaller than in the measured structure from which it began. The calculation leaves out thermal and zero-point expansion."], "on_the_method": {"known_error": "In our tests on crystals other than halides to which it gave 4 to 6 eV, HSE06 missed 14 measured band gaps by 0.4 eV on average, nearly always too narrow, and 28 edges of absorption by as much, either way."}}, "run_times": {"this_property": ["HSE06 single point with band energies (54 atoms, 12 k-points, bands at 11 k-points): 82 s on 16 vCPUs (AMD EPYC).", "r²SCAN single point, 2 runs (54 atoms): 8 s (18 k-points) and 15 s (72 k-points) on 16 vCPUs (AMD EPYC).", "r²SCAN single point with band energies, 3 runs (54 atoms, 18 k-points): from 15 s (bands at 10 k-points) to 27 s (bands at 67 k-points) on 16 vCPUs (AMD EPYC), summing to 62 s.", "r²SCAN+SOC single point with band energies (54 atoms, 18 k-points, with a search for the band edges over many further k-points): 36 s on 16 vCPUs (AMD EPYC).", "Together these used 54 vCPU-minutes.", "Of these, the runs added for a study of the band edges with spin–orbit coupling (methods run: r²SCAN, r²SCAN+SOC) used 32 vCPU-minutes.", "A calculation may also rest on runs that weren't added for it."]}}